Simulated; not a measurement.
{"formula": "NpSbTe4", "space_group": "C2/m", "property": "plasma frequency and Fermi velocity", "method": {"name": "r²SCAN+rVV10", "program": "The DFT code and BoltzTraP2 26.3.1", "known_error": "In our tests on 28 metals, its plasma frequencies missed the measured ones by 13% in the median and were mostly too high, most of all in the magnets Fe and FeSn, at 1.7 and 2.6 times the measured."}, "notes": ["BoltzTraP2 interpolated the bands from 727 irreducible k-points. The sums over the Fermi surface are at 300 K, without spin–orbit coupling. The plasma frequency is Drude's, unscreened. All electrons are taken to have one mean free path λ, which isn't calculated. Correlations that make electrons heavier are left out.", "In reality an actinide's 5f bands are much changed by spin–orbit coupling and by correlation, which are left out, so these figures are only a rough guide wherever those bands reach the Fermi level.", "These are the figures of the magnetic order that is given, and can change much with that order.", "The remaining notes are on the crystal's structure and ground state.", "A partly filled 5f shell has several states in r²SCAN, and a calculation can end in one that is up to 0.1 eV per atom above the lowest, with another gap and another ranking of the magnetic orders. In our tests, r²SCAN's volumes for metals with moments on uranium, plutonium or americium ran from 6% too small to 15% too large.", "The ground state's moments on neptunium are the spins alone, without the orbital moments that spin–orbit coupling brings. The real moments on neptunium, and their order, may be quite different, and in many such metals they vanish.", "DFT can miss strong correlation in the 5f bands of neptunium, so the real states at the Fermi level may be quite different.", "r²SCAN+rVV10 can give a metal moments that are too large, or that the real one lacks, and can choose the wrong order."], "caution": "The crystal's structure or ground state is in some doubt; see the notes after the results.", "structure": {"cell": {"a": 15.416, "b": 4.198, "c": 7.498, "beta": 120.34}, "sites": [["Np", "2a", 0, 0, 0], ["Sb", "2d", 0, 0.5, 0.5], ["Te", "4i", 0.136, 0, 0.8078], ["Te", "4i", 0.368, 0, 0.6918]], "relaxed_in": "r²SCAN+rVV10", "starting_structure": "a guess, made by putting other elements into a known structure and scaling its cell"}, "values": {"plasma_frequency_eV": 2.38, "rms_fermi_velocity_1e5_m_per_s": 4.42, "resistivity_times_mean_free_path_1e-16_ohm_m2": 40.6, "lowest_plasma_frequency_eV": 1.54, "highest_plasma_frequency_eV": 2.8, "resistivity_times_mean_free_path_along_best_axis_1e-16_ohm_m2": 30.7, "resistivity_times_mean_free_path_along_worst_axis_1e-16_ohm_m2": 78.8}, "ground_state": {"method": "r²SCAN+rVV10", "program": "dft", "energy_above_hull_meV_per_atom": 202, "magnetic_order": "antiferromagnetic"}, "notes_on_the_results": {"notes": ["The plasma frequency is 2.80 eV along b, 2.59 at 2° from the normal to the ab plane and 1.54 at 2° from a, with a root mean square of 2.38. On their own k-mesh, these sums have 0.39 states per eV and atom at the Fermi level.", "The resistivity times λ is 30.7 × 10⁻¹⁶ Ω m² along b, 34.8 normal to the ab plane and 78.8 along a, with a harmonic mean of 40.6.", "The remaining notes are on the crystal's structure and ground state.", "Against the structure on which the magnetic orders were first compared, the lowest one's relaxation strains the crystal by up to 2.5%."]}, "run_times": {"this_property": ["r²SCAN+rVV10 single point with band energies, 6 runs (12 atoms, 252 k-points, spin-polarised): from 2.7 min (bands at 363 k-points) to 8.1 min (bands at 364 k-points) on 16 vCPUs, summing to 34 min.", "BoltzTraP2, band interpolation and Boltzmann transport, 3 runs (12 atoms, 12 bands): from 4 s (112 irreducible k-points) to 5 s (727 irreducible k-points) on 4 vCPUs (AMD EPYC), summing to 13 s.", "Together these used 8.9 vCPU-hours."]}}